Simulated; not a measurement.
{"formula": "C11H11BrN2O2", "space_group": "P2_1", "property": "spin–orbit splittings at the band edges", "method": {"name": "r²SCAN with spin–orbit coupling", "program": "dft", "known_error": "In our tests on 11 semiconductors with no atom heavier than tellurium, r²SCAN's split-off energies were typically 5% under the measured ones (in Carrier and Wei, arXiv:cond-mat/0403409), while its gaps are usually too narrow, and its spin splittings have had only one test against measurement (Sakano et al., arXiv:1205.3005)."}, "notes": ["The bands, and so the gap, were made self-consistent with spin–orbit coupling, with no atom moved.", "Coordinates of k are in the reciprocal axes of the conventional cell."], "caution": "The crystal's structure or ground state is in some doubt; see the notes after the results.", "values": {"r²SCAN_gap_without_the_coupling_eV": 1.7, "r²SCAN_gap_with_the_coupling_eV": 1.7, "valence_top_at": "zone-boundary point k = (0.5, 0, 0)", "conduction_bottom_at": "zone-boundary point k = (0.5, 0, 0)", "valence_spin_splitting_meV": 0, "valence_spin_splitting_coefficient_α_eV_Å": "under 0.05", "conduction_spin_splitting_meV": 0, "conduction_spin_splitting_coefficient_α_eV_Å": "under 0.05"}, "structure": {"cell": {"a": 5.089, "b": 16.326, "c": 6.547, "beta": 108.14}, "sites": [["C", "2a", 0.0404, 0, 0.3394], ["C", "2a", 0.1236, 0.914, 0.4051], ["C", "2a", 0.1017, 0.0436, 0.1817], ["C", "2a", 0.1258, 0.5529, 0.5762], ["C", "2a", 0.1208, 0.3542, 0.6524], ["C", "2a", 0.1557, 0.6285, 0.6916], ["C", "2a", 0.2496, 0.5441, 0.4163], ["C", "2a", 0.3082, 0.6939, 0.6502], ["C", "2a", 0.3017, 0.3574, 0.8827], ["C", "2a", 0.4004, 0.61, 0.3775], ["C", "2a", 0.4301, 0.6844, 0.4906], ["H", "2a", 0.0215, 0.1655, 0.0699], ["H", "2a", 0.0471, 0.2918, 0.6104], ["H", "2a", 0.2282, 0.911, 0.5789], ["H", "2a", 0.2243, 0.0272, 0.0799], ["H", "2a", 0.2731, 0.894, 0.3264], ["H", "2a", 0.2567, 0.3691, 0.5562], ["H", "2a", 0.2325, 0.4884, 0.3233], ["H", "2a", 0.335, 0.7502, 0.7418], ["H", "2a", 0.3853, 0.4179, 0.9341], ["H", "2a", 0.4637, 0.3113, 0.9179], ["H", "2a", 0.4449, 0.2326, 0.5448], ["O", "2a", 0.341, 0.1593, 0.8301], ["O", "2a", 0.4532, 0.0308, 0.8558], ["N", "2a", 0.016, 0.6204, 0.8369], ["N", "2a", 0.4569, 0.0997, 0.7794], ["Br", "2a", 0.0909, 0.3315, 0.0842]], "relaxed_in": "r²SCAN+rVV10", "starting_structure": "a measured one from the Crystallography Open Database"}, "ground_state": {"method": "r²SCAN+rVV10", "program": "dft", "energy_above_hull_meV_per_atom": 329, "magnetic_order": "none"}, "notes_on_the_results": {"notes": ["Without the coupling, neither edge is a threefold level that lies clear of the other bands, so no split-off energy is given.", "Spins at the valence edge: the band's two branches lie within 1 meV of each other. Near the zone-boundary point k = (0.5, 0, 0) they have no splitting that is linear in k, or one with a coefficient under 0.05 eV Å.", "Spins at the conduction edge: the band's two branches lie within 1 meV of each other. Near the zone-boundary point k = (0.5, 0, 0) they have no splitting that is linear in k, or one with a coefficient under 0.05 eV Å.", "The remaining notes are on the crystal's structure and ground state.", "Its volume ends 7% smaller than in the measured structure from which it began. The calculation leaves out thermal and zero-point expansion.", "In our tests on crystals of molecules, so narrow a gap in r²SCAN+rVV10 was typically 25 to 40% narrower than HSE06's, which may itself be too narrow."]}, "run_times": {"this_property": ["r²SCAN single point, 2 runs (54 atoms): 18 s (20 k-points) and 31 s (80 k-points) on 16 vCPUs (Intel Xeon).", "r²SCAN single point with band energies, 2 runs (54 atoms, 20 k-points): 16 s (bands at 5 k-points) and 35 s (bands at 56 k-points) on 16 vCPUs (Intel Xeon).", "r²SCAN+SOC single point with band energies (54 atoms, 20 k-points, with a search for the band edges over many further k-points): 3.5 min on 16 vCPUs (Intel Xeon).", "Together these used 83 vCPU-minutes."]}}